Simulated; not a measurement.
{"formula": "SrLaAgZn", "space_group": "P4mm", "property": "orbital make-up of the electronic states", "method": {"name": "r²SCAN, with Löwdin's projections of the states", "program": "our DFT code", "known_error": "In our tests on 61 crystals, our DFT code and VASP agreed within 0.05 eV on a centre and 1 point on a share nine times in ten, but another choice of orbitals often changes a share by 10 to 60% of itself, and typically moves a centre by 0.1 eV, or by 0.3 for an early metal's d and 0.7 for a metal's p."}, "notes": ["Our DFT code projects the states on free atoms' orbitals, made orthogonal by Löwdin's method, and our own script averages over energy, so counts and shares are approximate.", "A shell's centre is the mean energy of the middle 80% of its filled states, over all its element's atoms, and its marks are the means around their 10% and 90% points. Its count includes its share of the bonds, so a formally empty shell has one too.", "In our tests against measurement (in arXiv:1505.05245 and arXiv:2007.11150), r²SCAN put the d states of Zn and Cd 1.6 to 3.2 eV too high.", "Energies are from the Fermi level, and states are counted down to −12 eV, or −17 for La 5d and Zn 3d. A shell may have gaps between its marks, so its centre is a mean and needn't be a level. Weight in a distant band can pull a mark far out, and the centre too.", "Densities of states are of both spins, and are converged to about 5%, except beside narrow peaks and in dips. Those at the Fermi level are averaged over about 0.1 eV, so beside a steep edge they take in its tail.", "The rest of the states lies in shells that aren't named, such as most elements' outer s, or in no orbital, as between the atoms. Most metals' empty p shells aren't projected on, so their neighbours' counts and shares take in part of that weight.", "The empty d shell of Sr is projected on for the shares, and not for the counts.", "The d shells of Sr and La are wide enough to take in part of the neighbours' states, so their weight in the filled states and at the Fermi level can be too high.", "The f shell of La is empty in the free atom, so its count is mixed in from other states, and its weight in the filled states and at the Fermi level depends much on the projection."], "structure": {"cell": {"a": 3.843, "c": 7.688}, "sites": [["Sr", "1a", 0, 0, 0], ["La", "1a", 0, 0, 0.4911], ["Ag", "1b", 0.5, 0.5, 0.7233], ["Zn", "1b", 0.5, 0.5, 0.273]], "relaxed_in": "r²SCAN", "starting_structure": "a calculated one from the Alexandria database"}, "values": {"filled_shells": {"La 5d": {"electrons_per_atom": 2.7, "centre_eV": -1.63, "lower_mark_eV": -4.6, "upper_mark_eV": -0.2}, "La 4f": {"electrons_per_atom": 0.2, "centre_eV": -1.2, "lower_mark_eV": -4.8, "upper_mark_eV": -0.1}, "Ag 4d": {"electrons_per_atom": 9.8, "centre_eV": -4.97, "lower_mark_eV": -5.2, "upper_mark_eV": -4.7}, "Zn 3d": {"electrons_per_atom": 10.0, "centre_eV": -7.22, "lower_mark_eV": -7.3, "upper_mark_eV": -7.2}}, "states_at_the_fermi_level_per_eV_per_atom": 0.73, "mean_states_per_eV_per_atom_in_ranges_from_the_fermi_level": {"−1.5 to 0 eV": 0.62, "−0.3 to 0 eV": 0.72, "0 to 0.3 eV": 0.82, "0 to 1.5 eV": 0.85}, "shares_at_the_fermi_level_percent": {"La 5d": 39, "Sr 4d": 26, "La 4f": 5, "Ag 4d": 2, "the rest": 28}, "states_at_the_fermi_level_per_eV_per_atom_of_its_element": {"Sr 4d": 0.75, "La 5d": 1.16, "La 4f": 0.14, "Ag 4d": 0.046, "Zn 3d": 0.012}}, "ground_state": {"method": "r²SCAN", "program": "our DFT code", "energy_above_hull_meV_per_atom": 51, "magnetic_order": "none"}, "notes_on_the_results": {"notes": ["Within 1.5 eV of the Fermi level the density of states, per eV and atom and averaged over about 0.1 eV, is highest (1.54) at the upper end of that range. Within 1.5 eV of the Fermi level it is lowest (0.21) at the lower end of that range."]}, "run_times": {"this_property": ["Our DFT code, r²SCAN single point with density of states, 2 runs (4 atoms, 405 k-points, 2,601-point k-mesh for the density of states): 40 s each on 4 vCPUs (AMD EPYC).", "Of these, the runs added for the analysis of the shells (methods run: r²SCAN) used 2.7 vCPU-minutes.", "Of these, the runs added for the analysis of the Fermi level (methods run: r²SCAN) used 2.7 vCPU-minutes.", "A calculation may also rest on runs that weren't added for it."]}}